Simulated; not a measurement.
{"formula": "ZnSnAsP", "space_group": "I2_12_12_1", "property": "Seebeck coefficient against doping and temperature", "of": {"carriers": "holes"}, "method": {"name": "Boltzmann equation at a constant relaxation time, on HSE06's bands with spin–orbit coupling, as our own script fitted them to its levels and r²SCAN's", "program": "The DFT code and BoltzTraP2 26.3.1", "known_error": "In our tests on 16 doped crystals with gaps under 1 eV in r²SCAN, it missed 66 measured coefficients by 20 μV/K in the median, and nine in ten by under 70."}, "notes": ["BoltzTraP2 interpolated the bands from 279 k-points that symmetry leaves distinct, and misses further points near the edges by about 1 meV.", "Each mass is that of one parabolic band with as many holes and the same conductivity or Seebeck coefficient.", "The values without an axis are for grains of all orientations side by side.", "While one sign of carrier conducts, the coefficient depends on how the relaxation time changes with energy, and not on its length. The second set of values has scattering in proportion to the density of states, which in doped crystals missed measurements by more, nearly always falling short, and sometimes had the wrong sign.", "Doping only moves the Fermi level in the static crystal's bands, which is crude at 10²¹ per cm³. Phonon drag and polarons are left out, and whether the crystal can be so doped or so heated isn't calculated."], "caution": "Some of these results are doubtful; see the notes after them.", "values": {"net_doping_per_cm3": [1e+18, 1e+19, 1e+20, 1e+21], "seebeck_coefficient_microvolt_per_K": {"300 K": [435, 252, 112, 40], "600 K": [566, 371, 196, 77], "900 K": [640, 444, 256, 108]}, "seebeck_coefficient_with_scattering_by_density_of_states_microvolt_per_K": {"300 K": [310, 148, 56, 22], "600 K": [456, 266, 117, 41], "900 K": [513, 342, 169, 60]}, "seebeck_coefficient_by_axis_microvolt_per_K": {"a": {"300 K": [439, 253, 111, 41], "600 K": [566, 371, 196, 77], "900 K": [640, 444, 257, 108]}, "b": {"300 K": [425, 247, 112, 41], "600 K": [565, 370, 196, 78], "900 K": [639, 443, 256, 109]}, "c": {"300 K": [443, 256, 112, 39], "600 K": [568, 373, 197, 75], "900 K": [640, 444, 256, 106]}}, "conductivity_over_relaxation_time_1e18_per_ohm_m_s": {"300 K": [0.068, 0.66, 6.1, 58], "600 K": [0.062, 0.62, 6.0, 57], "900 K": [0.06, 0.6, 5.9, 56]}, "conductivity_over_relaxation_time_by_axis_1e18_per_ohm_m_s": {"a": {"300 K": [0.069, 0.67, 6.2, 59], "600 K": [0.063, 0.63, 6.1, 58], "900 K": [0.061, 0.6, 6.0, 57]}, "b": {"300 K": [0.074, 0.69, 6.4, 60], "600 K": [0.065, 0.64, 6.2, 59], "900 K": [0.062, 0.62, 6.1, 59]}, "c": {"300 K": [0.062, 0.62, 5.8, 55], "600 K": [0.059, 0.58, 5.7, 54], "900 K": [0.057, 0.57, 5.6, 53]}}, "undoped_seebeck_coefficient_microvolt_per_K": {"600 K": -627, "900 K": -378}, "undoped_seebeck_coefficient_with_scattering_by_density_of_states_microvolt_per_K": {"600 K": -944, "900 K": -625}, "undoped_seebeck_coefficient_by_axis_microvolt_per_K": {"a": {"600 K": -627, "900 K": -381}, "b": {"600 K": -621, "900 K": -375}, "c": {"600 K": -632, "900 K": -378}}, "undoped_conductivity_over_relaxation_time_1e18_per_ohm_m_s": {"600 K": 4.8e-05, "900 K": 0.0037}, "undoped_conductivity_over_relaxation_time_by_axis_1e18_per_ohm_m_s": {"a": {"600 K": 4.8e-05, "900 K": 0.0038}, "b": {"600 K": 4.9e-05, "900 K": 0.0038}, "c": {"600 K": 4.5e-05, "900 K": 0.0035}}, "undoped_carriers_of_each_sign_per_cm3": {"600 K": 140000000000000.0, "900 K": 1.3e+16}, "fermi_level_below_the_valence_band_top_eV": {"300 K": [-0.05, 0.01, 0.12, 0.37], "600 K": [-0.18, -0.06, 0.09, 0.36], "900 K": [-0.34, -0.16, 0.04, 0.34]}, "conductivity_mass_in_electron_masses": {"300 K": [0.41, 0.43, 0.46, 0.49], "600 K": [0.45, 0.46, 0.47, 0.49], "900 K": [0.47, 0.47, 0.48, 0.5]}, "seebeck_mass_in_electron_masses": {"300 K": [0.64, 0.69, 0.89, 1.4], "600 K": [0.88, 0.9, 1.0, 1.3], "900 K": [1.0, 1.1, 1.1, 1.3]}, "highest_power_factor_over_relaxation_time_1e10_W_per_m_K2_s": {"300 K": 9.7, "600 K": 34, "900 K": 65}, "doping_at_that_power_factor_per_cm3": {"300 K": 7e+20, "600 K": 8e+20, "900 K": 9e+20}, "seebeck_coefficient_at_that_power_factor_microvolt_per_K": {"300 K": 48, "600 K": 88, "900 K": 112}, "with_a_coefficient_of_at_least_100_microvolt_per_K": {"highest_power_factor_over_relaxation_time_1e10_W_per_m_K2_s": {"300 K": 7.9, "600 K": 33}, "doping_at_that_power_factor_per_cm3": {"300 K": 1e+20, "600 K": 6e+20}, "seebeck_coefficient_at_that_power_factor_microvolt_per_K": {"300 K": 100, "600 K": 101}}, "gap_of_these_bands_eV": 1.13}, "structure": {"cell": {"a": 5.737, "b": 5.766, "c": 11.557}, "sites": [["Zn", "4c", 0, 0.25, 0.1164], ["Sn", "4c", 0, 0.25, 0.6236], ["As", "4a", 0.779, 0, 0.25], ["P", "4b", 0.25, 0.0169, 0]], "relaxed_in": "r²SCAN", "starting_structure": "a calculated one, made by putting other elements into a structure from the Materials Project or the Crystallography Open Database and relaxing it with the learned potential PET-OMat"}, "ground_state": {"method": "r²SCAN", "program": "dft", "energy_above_hull_meV_per_atom": 5, "magnetic_order": "none"}, "notes_on_the_results": {"notes": ["The bands are r²SCAN's, corrected by a fit to HSE06's own levels at 54 k-points. Near the edges the fit misses a point that is left out of it by about 2 meV, on average.", "The bands have a gap of 1.13 eV, against a gap of 0.70 eV in r²SCAN with spin–orbit coupling.", "Within 0.3 eV of their top, the valence bands have maxima at Γ (one valley), at Γ (one valley, 0.04 eV lower) and at Γ (one valley, 0.26 eV lower).", "The undoped values hang on the gap, and the coefficient above all on the assumption that electrons and holes have the same relaxation time. At 600 and 900 K they hold only for a perfect crystal, since a real one's defects can outnumber so few carriers. At 600 K the coefficient can be tens of μV/K off, since the sums count no state over 18 kT from the Fermi level. At 300 K the gap is too wide for the sums to give them.", "The highest power factor is sought among the dopings of 10¹⁷ to 10²¹ per cm³ that give the coefficient the carriers' own sign, and leave the Fermi level within 0.5 eV of the gap. At 300 and 600 K its coefficient is under 100 μV/K in size, so the carriers' own conduction of heat would leave a poor thermoelectric.", "The remaining notes are on the crystal's structure and ground state.", "At its size, the gap in r²SCAN is typically 20 to 40% too narrow, by our tests, and can be under half the real one."]}, "run_times": {"this_property": ["r²SCAN+SOC single point with band energies, 6 runs (8 atoms, 96 k-points): from 9 s (bands at 6 k-points) to 49 s (bands at 137 k-points) on 16 vCPUs (AMD EPYC), summing to 2.6 min.", "Gaussian-process model of a hybrid's correction to the bands, 3 runs: 1 to 2 s each on 4 vCPUs (AMD EPYC), summing to 5 s.", "HSE06+SOC single point with band energies, 2 runs (8 atoms, 16 k-points, light settings): 2.8 min (bands at 20 k-points) and 4.0 min (bands at 28 k-points) on 16 vCPUs (AMD EPYC).", "BoltzTraP2, band interpolation and Boltzmann transport (8 atoms, 14 bands, 279 irreducible k-points): 12 s on 4 vCPUs (AMD EPYC).", "BoltzTraP2, band interpolation and search for valleys (8 atoms, 14 bands, 279 irreducible k-points): 10 s on 4 vCPUs (AMD EPYC).", "Together these used 2.5 vCPU-hours."]}}